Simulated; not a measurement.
{"reaction": "SnMe3(OH) → SnMe3 + OH", "what": "Loss of OH from hydroxotrimethyltin as a radical, in the gas", "ligands": {"Me": "methyl", "OH": "hydroxo"}, "about": "Each species is calculated as one uncharged molecule in vacuum, in its lowest form found, whatever its form in a real solid, liquid or vapour. Molecules are chosen to fill series, and some have never been made.", "series": ["Loss of OH from MMe3(OH) as a radical, in the gas", "Loss of X from SnMe3X as a radical, in the gas", "Loss of OH from Sn(OH)Z3 as a radical, in the gas", "Loss of OH from Sn(OH)ₙMe₄₋ₙ as a radical, in the gas"], "method": {"program": "The DFT code, in Gaussian basis sets, with all electrons and scalar relativity (X2C).", "structures": "Shapes, conformers and spins were searched with the learned potential OrbMol-v2. The lowest few of each spin were then relaxed in PBE0-D3(BJ), which also gave the harmonic vibrations. That used x2c-TZVPPall on C and H, and the energies' basis on other atoms.", "energies": "Single points on those structures, each with a search for lower electronic states, in x2c-TZVPPall (quadruple zeta from K on) with added diffuse functions, and with no counterpoise correction. Open shells are unrestricted, and so is a singlet where that lowers it. Each species has the spin that is lowest in ωB97M-V, which is the main method. ωB97M(2) is a double hybrid.", "CCSD(T)": "On restricted Hartree–Fock orbitals, in x2c-TZVPPall, plus MP2's change on going to x2c-QZVPPall with added diffuse functions. Hf to Hg instead have cc-pwCVTZ-PP and cc-pwCVQZ-PP, with core potentials. The valence is correlated, with any shells just under it, and the rest is frozen. It isn't extrapolated to a complete basis.", "thermal_terms": "An ideal gas at 1 bar, of rigid rotors with PBE0-D3(BJ)'s unscaled harmonic vibrations. The entropy of modes under about 100 cm⁻¹ is damped by Grimme's formula. Only one conformer counts, so entropies and free energies of floppy molecules are rough. All the methods share these terms, and the spin–orbit shift.", "charges_and_bond_orders": "Intrinsic charges and spin populations come from the DFT code's own form of intrinsic atomic orbitals, and bond orders are Wiberg–Mayer indices in similar orbitals.", "spin_orbit_coupling": "Its shift is that of self-consistent two-component PBE0, in a triple-zeta basis with spin–orbit core potentials on heavy atoms. A light degenerate radical has its first-order lowering instead, and a free F, Cl or Br atom has its hydride's shift plus that lowering (an atom's from the DFT code's built-in PBE atom)."}, "check_against_measurements": "This reaction counts as unchecked, as the check had too few cases like it. On 36 measured main-group bond enthalpies (nearly all to H, halogens or alkyls, and none of them to Ga or In), ωB97M-V is off by a mean of 10 kJ/mol (3.1%), and passes the marks that were set beforehand.", "check_of_the_search": "Of 139 random reactions that were searched again, with 2.5 times the effort and other random starts, 0 of 263 species and 2 of 32 saddles came out over 4 kJ/mol lower. The largest fall in a barrier was 41 kJ/mol (13%). The reaction enthalpies moved by a mean of 0.1 kJ/mol (0.04%). That leaves out 1 whose repeat hadn't ended.", "products_less_reactants": {"enthalpy_at_298_K_kJ_per_mol": {"ωB97M-V": 398.6, "PBE0-D3(BJ)": 385.3, "r²SCAN-D4": 385.0, "ωB97M(2)": 405.3, "CCSD(T)": 402.1}, "agreement": "The 5 values agree on its sign. They span 20 kJ/mol, or 5% of ωB97M-V's.", "its_parts_kJ_per_mol": {"ωB97M-V electronic energy": 410.2, "spin–orbit shift": -1.2, "PBE0-D3(BJ) zero-point energy": -14.0, "heating to 298 K": 3.5}, "PBE0-D3(BJ)_entropy_at_298_K_J_per_mol_K": 138, "ωB97M-V_Gibbs_energy_at_1_bar_kJ_per_mol": {"298 K": 357, "500 K": 328, "700 K": 300}, "D3(BJ)_dispersion's_part_of_PBE0's_value_kJ_per_mol": 3.6}, "the_broken_bond_in_PBE0-D3(BJ)": {"ligand": "OH", "distances_Å": {"Sn–O": 1.987}, "bond_order": 0.72, "relaxed_force_constant_N_per_m": 298, "ligand's_intrinsic_charge_e": -0.52, "ligand's_Bader_charge_e": -0.67, "electronic_energy_to_part_the_unrelaxed_fragments_kJ_per_mol": 404, "their_relaxation_afterwards_kJ_per_mol": {"the rest": -7, "the ligand": 0}}, "ceilings_on_the_rate": {"method": "A rough ceiling, as no path was searched: the equilibrium constant, times the rate at which the two products would rejoin if every collision of hard spheres 5 Å across did so, and at most kT/h. A barrier to rejoining, a change of spin or the need to line up makes the real rate lower, perhaps by powers of ten. It's the forward rate alone, in the high-pressure limit, so a small molecule at a reactor's pressure can be far slower, and a surface far faster. The rates aren't checked against measurements, and an error of 10 kJ/mol changes one 8-fold at 300 °C. The methods share their entropies, whose error can be tenfold too, and isn't in the spread.", "200 °C": {"log10_of_the_rate_per_s": {"ωB97M-V": -26.7, "PBE0-D3(BJ)": -25.2, "r²SCAN-D4": -25.2, "ωB97M(2)": -27.4, "CCSD(T)": -27.1}, "spread_across_methods_in_powers_of_ten": 2.2, "in_ωB97M-V": {"set_by": "the products' parting", "ΔH_kJ_per_mol": 398, "log10_of_the_prefactor_of_exp(−ΔH/RT)_per_s": 17.3}}, "300 °C": {"log10_of_the_rate_per_s": {"ωB97M-V": -19.0, "PBE0-D3(BJ)": -17.8, "r²SCAN-D4": -17.8, "ωB97M(2)": -19.6, "CCSD(T)": -19.3}, "spread_across_methods_in_powers_of_ten": 1.9, "in_ωB97M-V": {"set_by": "the products' parting", "ΔH_kJ_per_mol": 398, "log10_of_the_prefactor_of_exp(−ΔH/RT)_per_s": 17.2}}, "400 °C": {"log10_of_the_rate_per_s": {"ωB97M-V": -13.6, "PBE0-D3(BJ)": -12.6, "r²SCAN-D4": -12.6, "ωB97M(2)": -14.2, "CCSD(T)": -13.9}, "spread_across_methods_in_powers_of_ten": 1.6, "in_ωB97M-V": {"set_by": "the products' parting", "ΔH_kJ_per_mol": 397, "log10_of_the_prefactor_of_exp(−ΔH/RT)_per_s": 17.2}}}, "species": [{"species": "SnMe3(OH)", "name": "hydroxotrimethyltin", "formula": "C3H10OSn", "spin": "singlet", "starts_relaxed": {"by the learned potential": 24, "by DFT, until clearly higher": 2}, "in_PBE0-D3(BJ)": {"bonds_to_the_centre": [{"ligand": "Me", "count": 3, "distances_Å": {"Sn–C": 2.142}, "bond_order": 0.85, "relaxed_force_constant_N_per_m": 213, "ligand's_intrinsic_charge_e": -0.3}, {"ligand": "OH", "count": 1, "distances_Å": {"Sn–O": 1.987}, "bond_order": 0.72, "relaxed_force_constant_N_per_m": 298, "ligand's_intrinsic_charge_e": -0.52}], "angles_degrees": {"C–Sn–C": [112, 114], "C–Sn–O": [102, 107, 108]}, "centre's_charge_e": {"intrinsic": 1.39, "Bader": 1.81}, "dipole_moment_D": 2.14, "highest_filled_level_eV": -7.49, "orbital_gap_eV": 6.99, "zero_point_energy_kJ_per_mol": 316.7, "entropy_at_298_K_J_per_mol_K": 418, "strongest_harmonic_infrared_bands_[cm⁻¹,km/mol]": [[102, 65], [595, 95], [782, 132], [829, 84], [3923, 39]], "atoms_Å": "Sn 0.000 0.000 0.000; C 0.717 -0.331 1.992; H 0.211 -1.185 2.442; H 1.789 -0.528 1.978; H 0.528 0.553 2.600; C 0.579 -1.572 -1.336; H 0.101 -2.511 -1.054; H 1.660 -1.709 -1.306; H 0.283 -1.315 -2.352; C -2.074 0.482 -0.095; H -2.684 -0.359 0.235; H -2.342 0.734 -1.120; H -2.278 1.341 0.543; O 0.830 1.681 -0.659; H 1.787 1.656 -0.694"}}, {"species": "SnMe3", "name": "trimethyltin", "formula": "C3H9Sn", "spin": "doublet", "⟨S²⟩_in_ωB97M-V": 0.752, "starts_relaxed": {"by the learned potential": 16, "by DFT, until clearly higher": 1}, "in_PBE0-D3(BJ)": {"bonds_to_the_centre": [{"ligand": "Me", "count": 3, "distances_Å": {"Sn–C": 2.164}, "bond_order": 0.91, "relaxed_force_constant_N_per_m": 194, "ligand's_intrinsic_charge_e": -0.28}], "angles_degrees": {"C–Sn–C": [108]}, "centre's_charge_e": {"intrinsic": 0.84, "Bader": 1.14}, "centre's_intrinsic_spin_population": 0.81, "dipole_moment_D": 0.38, "highest_filled_level_eV": -5.3, "orbital_gap_eV": 2.93, "zero_point_energy_kJ_per_mol": 280.2, "entropy_at_298_K_J_per_mol_K": 373, "strongest_harmonic_infrared_bands_[cm⁻¹,km/mol]": [[513, 70], [776, 134], [3052, 39], [3145, 23], [3166, 16]], "atoms_Å": "Sn 0.000 0.000 0.000; C 1.465 -0.328 1.559; H 2.473 -0.183 1.174; H 1.284 0.391 2.361; H 1.377 -1.337 1.961; C -1.965 -0.223 0.880; H -2.063 0.494 1.698; H -2.096 -1.230 1.273; H -2.740 -0.026 0.140; C 0.196 2.050 -0.667; H -0.552 2.279 -1.426; H 0.046 2.709 0.191; H 1.188 2.225 -1.080"}}, {"species": "OH", "name": "hydroxyl radical", "formula": "HO", "smiles": "[OH]", "spin": "doublet", "⟨S²⟩_in_ωB97M-V": 0.753}], "run_times": ["search over shapes, conformers and spins, with the learned potential OrbMol-v2, 3 runs (2 to 15 atoms): 14 to 119 s each on 4 vCPUs (AMD EPYC, Intel Xeon).", "PBE0-D3(BJ) relaxations and vibrations, in the DFT code (15 atoms): 112 s on 8 vCPUs (AMD EPYC).", "single points in four functionals, with PBE0's charges and bond orders, in the DFT code (15 atoms): 111 s on 8 vCPUs (AMD EPYC).", "PBE0-D3(BJ) relaxations and vibrations, in the DFT code, 2 runs (2 to 13 atoms): 5 to 248 s each on 4 vCPUs (AMD EPYC).", "single points in four functionals, with PBE0's charges and bond orders, in the DFT code, 2 runs (2 to 13 atoms): 8 to 102 s each on 4 vCPUs (AMD EPYC).", "PBE0 single points without and with spin–orbit coupling, in the DFT code, 3 runs (2 to 15 atoms): 4 to 35 s each on 4 vCPUs (AMD EPYC).", "CCSD(T) in a triple-zeta basis, and MP2 in a quadruple-zeta one, in the DFT code, 2 runs (13 to 15 atoms): 66 to 183 s each on 16 vCPUs (AMD EPYC).", "CCSD(T) in a triple-zeta basis, and MP2 in a quadruple-zeta one, in the DFT code (2 atoms): 3 s on 4 vCPUs (AMD EPYC).", "PBE0-D3(BJ) single points of the two unrelaxed fragments, in the DFT code (13 atoms): 9 s on 4 vCPUs (AMD EPYC)."]}